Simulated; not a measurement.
{"formula": "TiMnRh2", "space_group": "P4/mmm", "property": "magnetocrystalline anisotropy and orbital moments", "method": {"name": "r²SCAN with spin–orbit coupling, in the projected form, by second variation, summed by tetrahedra", "program": "dft", "known_error": "On 20 ferromagnetic metals in our tests, given their measured structures and orders, it had the measured easy direction for 16 and the anisotropy constant within a factor of two for 10, but another order can reverse its sign. r²SCAN has no unique form for spins that can tilt. On 60 random magnets with small cells, in the DFT code but with smearing, older PAW data and coarser k-meshes, the spin–orbit part in its multicollinear form, which we trust less, differed from the projected form's by a median of 21%, and had the other sign for 6. In the projected form, second variation came within 10% of self-consistent runs for 56 of the 58 of those that had both."}, "notes": ["These values belong to the calculated collinear order, which may well not be the real one, and another order would have others.", "The anisotropy is for 0 K, and includes the dipolar energy. We haven't tested the orbital moments against measurements.", "The remaining notes are on the crystal's structure and ground state.", "r²SCAN can give a metal moments that are too large, or that the real one lacks, and can choose the wrong order."], "caution": "The crystal's structure or ground state is in some doubt; see the notes after the results.", "values": {"anisotropy_constant_MJ_per_m3": -1.84, "anisotropy_energy_meV_per_magnetic_atom": -0.67, "easy_plane_at_right_angles_to": "c", "direction_is_clear_of_the_k_point_error": true, "orbital_moments_μB": {"spins along c": {"Mn": 0.012, "Rh": 0.023}, "spins along a": {"Mn": 0.015, "Rh": 0.023}}}, "structure": {"cell": {"a": 3.097, "c": 6.037}, "sites": [["Ti", "1a", 0, 0, 0], ["Mn", "1b", 0, 0, 0.5], ["Rh", "2h", 0.5, 0.5, 0.2416]], "relaxed_in": "r²SCAN", "starting_structure": "a calculated one from the Open Quantum Materials Database"}, "ground_state": {"method": "r²SCAN", "program": "dft", "energy_above_hull_meV_per_atom": 7, "magnetic_order": "antiferromagnetic", "kind_of_order_is_decided_in_this_method": false}, "notes_on_the_results": {"notes": ["In the calculated order, spins are parallel out to 4.38 Å, and opposed in all of the Mn–Mn pairs at 6.04 Å and in none at 6.19 Å. The real crystal's pattern can be another.", "Spin–orbit coupling is added to the collinear state by second variation. In r²SCAN the spin moments within atomic spheres are Mn ±4.07, Rh ±0.46 μB. The magnetic atoms are taken to be those of Mn.", "The spins lie in the plane at right angles to c. Along c they cost 0.67 meV per magnetic atom more, so K = −1.84 MJ/m³, to within about 0.02 from the k-points and how they are summed.", "In meV per magnetic atom, the energy along a less that along c is made of −0.40 from spin–orbit coupling in second variation with smearing, −0.01 from removing the smearing and −0.25 from the dipolar fields between the atoms (without a sample's shape). Half the change in each element's spin–orbit energy is Ti +0.01, Mn +0.00, Rh −0.40. That splits what two elements cause together equally between them, and would add up to the first part if second order were exact.", "Orbital moments are means over a site's atoms, projected on orthogonalised (Löwdin) atomic orbitals, in second variation, and positive where parallel to the atom's spin.", "The dipolar part is summed over the spin density of the run without spin–orbit coupling. It leaves out each atom's field on itself, taking an atom to be all the points that lie nearest to it.", "In its projected form, r²SCAN sees the spin density only along the direction that is being tested, so a tilt of the spins away from that direction has no exchange field.", "The finest k-mesh has 3,456 points. The directions' energies are summed on it by tetrahedra, which have no smearing but converge more slowly with the k-mesh. The density, the spin and orbital moments and the elements' shares have a Gaussian smearing of 0.1 eV. The PAW data and the cutoff, of 528 eV, are the defaults of the DFT code.", "The remaining notes are on the crystal's structure and ground state.", "The crystal lies 7 meV per atom above another structure of this formula, one from the Materials Project in space group Fm-3m.", "The magnetic order is undecided, since the lowest states are too close to rank with confidence."]}, "run_times": {"this_property": ["r²SCAN single point (8 atoms, 432 k-points, spin-polarised): 30 s on 4 vCPUs (Intel Xeon).", "NumPy and SciPy, dipolar sum over the spin density: 4 s on 4 vCPUs (Intel Xeon).", "r²SCAN single point with force-theorem magnetic anisotropy, continued from the converged state (8 atoms, 432 k-points, 3,456-point k-mesh for the non-self-consistent bands, spin-polarised): 4.9 min on 4 vCPUs (Intel Xeon).", "Together these used 22 vCPU-minutes."]}}